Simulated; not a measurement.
{"formula": "Sr4NiFe3O12", "space_group": "Im-3m", "property": "band gap", "method": {"name": "HSE06, without phonons or spin–orbit coupling", "program": "dft", "known_error": "In our tests HSE06 and r²SCAN disagreed on which magnets are half-metals, as on Co₂MnSi and Co₂FeSi, and we have no test of one spin's gap against measurement."}, "notes": ["HSE06 exaggerates a metal's splitting of the spins, and can make a half-metal of one that really has no such gap, or no moments.", "The calculation keeps the crystal's symmetry, so it could miss a gap that needs orbitals or charges to order, or atoms to pair.", "The remaining notes are on the crystal's structure and ground state.", "r²SCAN+U can choose the wrong magnetic order, or give one to a crystal that really has none."], "caution": "The crystal's structure or ground state is in some doubt; see the notes after the results.", "values": {"band_gap_eV": 0.0, "gap_of_one_spin_eV": 2.39, "sizes_of_the_largest_moments_within_atomic_spheres_μB": {"Fe": 3.33, "Ni": 1.26}}, "structure": {"cell": {"a": 7.667}, "sites": [["Sr", "8c", 0.25, 0.25, 0.25], ["Ni", "2a", 0, 0, 0], ["Fe", "6b", 0, 0.5, 0.5], ["O", "12d", 0.25, 0, 0.5], ["O", "12e", 0.2556, 0, 0]], "relaxed_in": "r²SCAN+U (U = 2.4 eV on Ni and 2.5 eV on Fe)", "starting_structure": "a calculated one from the Alexandria database"}, "ground_state": {"method": "r²SCAN+U", "program": "dft", "energy_above_hull_meV_per_atom": 23, "band_gap_eV": 0.0, "magnetic_order": "ferromagnetic"}, "notes_on_the_results": {"notes": ["It is a half-metal in HSE06: the minority spin has a gap of 2.39 eV, with the Fermi level about 0.2 eV above the gap's lower edge.", "In r²SCAN+U it isn't a half-metal.", "The remaining notes are on the crystal's structure and ground state.", "The crystal comes out as a metal with its U, which suits insulators: a U favours moments, and an order of charges or orbitals that would open a gap can be missed."]}, "run_times": {"this_property": ["HSE06 single point with band energies, 2 runs (20 atoms, 4×4×4 k-mesh, bands at 3 k-points, spin-polarised): 53 to 82 s each on 16 vCPUs (AMD EPYC).", "PBEsol+U single point, 6 runs (20 atoms, 3×3×3 k-mesh, spin-polarised): 7 to 72 s each on 4 vCPUs, summing to 3.3 min.", "PBEsol+U search for the lowest filling of the orbitals (20 atoms, 3×3×3 k-mesh, spin-polarised, light settings): 6.2 min on 4 vCPUs (Intel Xeon).", "Together these used 74 vCPU-minutes."]}}